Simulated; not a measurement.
{"formula": "CuS", "space_group": "F-43m", "property": "optical response and colour of a metal", "method": {"name": "r²SCAN", "program": "dft", "known_error": "In our tests on 21 metals, its reflectance near 633 nm missed the measured one by 4 percentage points in the median, but by 19 to 28 in copper, TiN and AuAl₂, and in an earlier test by 38 in VN."}, "notes": ["The spectrum is that of independent particles, without local fields or spin–orbit coupling. The free electrons' damping isn't calculated, but taken as 0.1 eV. The transitions between bands are smeared by 0.1 eV, and their lifetimes, which would smooth peaks and dips, are left out.", "A reflectance is a flat surface's at normal incidence, and the colour is that of its mirror reflection in daylight. They and ε are means over polarisations. The film is free-standing and has that mean ε, and the sunlight is AM1.5G. The sphere is far smaller than the wavelength, and a value for a range is a mean over photon energy. The dip is the lowest clear local minimum from 390 to 750 nm, and its place is only rough.", "r²SCAN puts the filled d bands of Cu too high, so any transitions from them begin too low, in a true metal by some tenths of an eV.", "The lowest plasmon is taken as the first energy at which ε₁ rises through zero with an ε₂ under 2, or under 5 if that zero is sharp. The strongest peak of energy loss can lie far higher."], "caution": "The crystal's structure or ground state is in some doubt; see the notes after the results.", "values": {"unscreened_plasma_energy_of_free_electrons_eV": 5.88, "lowest_plasmon_eV": 2.5, "interband_onset_eV": null, "width_of_clear_window_above_plasmon_eV": 0.09, "reflectance_percent": {"450 nm": 21, "550 nm": 82, "633 nm": 88, "650 nm": 88}, "permittivity_at_633_nm": {"ε1": -5.6, "ε2": 1.1}, "dip_in_reflectance": {"wavelength_nm": 480, "reflectance_percent": 4}, "interband_ε2": {"0.5 eV": 26, "0.75 eV": 9.6, "1 eV": 3.5, "1.25 eV": 1.9, "1.5 eV": 0.99, "2 eV": 0.54, "3 eV": 2.4, "5 eV": 1.1}, "plasmonic_quality_−ε1/ε2_at_633_nm": 5.3, "colour_CIELAB": {"L*": 90, "a*": -5, "b*": 66, "C*": 66}, "sunlight_absorbed_by_an_opaque_piece_percent": 24, "daylight_through_a_10_nm_film_percent": 88, "absorption_of_a_small_sphere_in_water_um2_per_um3": {"400 to 700 nm": 63, "700 to 1350 nm": 2.8}, "mean_interband_ε2_from_800_to_2500_nm": 7.2}, "measured": ["Measured on CuS (P63/mmc): plasma energy 4.5 eV (nanostructure, Drude fit).", "Measured on CuS (P63/mmc): plasma energy 4.02 eV (nanostructure, Drude fit)."], "structure": {"cell": {"a": 5.165}, "sites": [["Cu", "4a", 0, 0, 0], ["S", "4c", 0.25, 0.25, 0.25]], "relaxed_in": "r²SCAN", "starting_structure": "a calculated one from the Materials Project"}, "ground_state": {"method": "r²SCAN", "program": "dft", "energy_above_hull_meV_per_atom": 15, "magnetic_order": "none"}, "notes_on_the_results": {"notes": ["With the transitions between bands, the lowest plasmon lies at 2.50 eV, where the mean ε₁ rises through zero and ε₂, with the free electrons' part, is 0.48.", "Up to 8 eV, the mean ε₂ of the transitions between bands has local peaks of 3.2 at 2.8 eV, 1.7 at 4.4 eV and 14 at 6.4 eV. It is already over 1 at 0.3 eV, the lowest energy that is looked at, so no onset is given. But it falls under 1 higher up. Counting only energies below 5 eV, it stays there longest from 1.50 eV, and that stretch ends at 2.60 eV. It stays under 1 from the plasmon up to 2.60 eV, which is a clear window of 0.09 eV, less than the transitions are smeared by.", "Between 0.5 and 5 eV, a small sphere of it in water absorbs with its most prominent peak at 2.16 eV, where its cross-section for each volume is 341 μm² per μm³ and ε is −3.5 + 0.68i. The sphere's plasmon needs ε₁ near −3.5 and a small ε₂.", "The remaining notes are on the crystal's structure and ground state.", "The crystal lies 15 meV per atom above another structure of this formula, one from our own calculations in space group R-3m.", "Another structure of this formula, a measured one (COD 9009723) in space group P6_3/mmc, lies 7 meV per atom below the crystal."]}, "run_times": {"this_property": ["r²SCAN single point with independent-particle optics (2 atoms, 12×12×12 k-mesh, 25 bands, k·p interpolation between the k-points): 15 s on 4 vCPUs (Intel Xeon)."]}}